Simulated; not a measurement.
{"formula": "PbZrS3", "space_group": "Pnma", "property": "large polarons", "method": {"name": "r²SCAN, by Fröhlich's model and Feynman's solution of it, from the band masses, the Born charges and the vibrations at Γ", "program": "dft", "known_error": "In our tests on six simple semiconductors and halides, the electrons' coupling lay within 20% of the value that follows from measurements in five (listed by Devreese, arXiv:cond-mat/0004497) and was half of it in CuCl (whose measured phonon we took from memory), and holes, edges of d or f bands and compounds of Pb, Bi or Po weren't tested."}, "notes": ["Spin–orbit coupling is left out. Where an edge is made of the levels of Pb, other than s levels, it can change that carrier's mass severalfold, and the other values change with the mass.", "Masses are in electron masses, at the polar phonons' energy from each band edge, and α is the Fröhlich coupling. The model leaves out short-range forces, which can trap a carrier whatever its α.", "Here k is in the reciprocal vectors of the cell that is given."], "caution": "The crystal's structure or ground state is in some doubt; see the notes after the results.", "values": {"electron_frohlich_coupling": 2.45, "electron_polaron_binding_meV": 69, "electron_polaron_mass_m_e": 1.8, "hole_frohlich_coupling": 2.12, "hole_polaron_binding_meV": 62, "hole_polaron_mass_m_e": 1.5, "mean_longitudinal_polar_phonon_meV": 29}, "structure": {"cell": {"a": 9.239, "b": 3.801, "c": 14.027}, "sites": [["Pb", "4c", 0.026, 0.25, 0.1734], ["Zr", "4c", 0.1659, 0.25, 0.5482], ["S", "4c", 0.0084, 0.25, 0.3952], ["S", "4c", 0.1708, 0.25, 0.9897], ["S", "4c", 0.2717, 0.25, 0.714]], "relaxed_in": "r²SCAN", "starting_structure": "a measured one from the Crystallography Open Database"}, "ground_state": {"method": "r²SCAN", "program": "dft", "energy_above_hull_meV_per_atom": 0, "magnetic_order": "none"}, "notes_on_the_results": {"notes": ["ε∞ is 7.95 and ε₀ is 26.4, and 1/ε∞ − 1/ε₀, as a mean over directions, is 0.0873. The longitudinal polar modes that screen most lie between 9 and 42 meV. One mean stands for them only roughly.", "Electrons, at Γ: the conductivity mass is 0.87, and α uses ⟨√m⟩² = 1.4. Summed over the polar modes, α is 2.45, and with a mean phonon of 27 meV the length √(ħ/2mω) is 9.9 Å. The polaron is bound by 69.1 meV, and its mass is 1.8. With the band's anisotropy, the coupling adds to the polaron's mass, to first order, as α = 3.67 would in a round band. By direction and band, the masses run from about 0.32 to 6.2 or more, so one mass stands for them only roughly.", "Holes, at a point near k = (0.13, 0, 0): the conductivity mass is 1.0, and α uses ⟨√m⟩² = 1.1. Summed over the polar modes, α is 2.12, and with a mean phonon of 28 meV the length √(ħ/2mω) is 11.0 Å. The polaron is bound by 61.9 meV, and its mass is 1.5.", "Each band within 0.12 eV of an edge is calculated out to 0.4 Å⁻¹ from it, and interpolated smoothly between the calculated directions. The conductivity mass is from the carriers' mean squared speed in those bands, by Boltzmann's weights. Their kT is set to two fifths of the phonons' energy, so that a parabolic band's current would be carried at that energy.", "For the coupling and the range of masses, a band is taken as a parabola in each direction, which understates α and the polaron's mass where it flattens further out. Where it doesn't reach the phonons' energy, the parabola is fitted where it comes nearest to that, and is rough. In the coupling, a split-off band counts by its Boltzmann factor at 300 K, or is left out if it's over 0.04 eV away and flat in some direction. A polaron's mass is the conductivity mass times the factor that Feynman's whole solution gives for the ellipsoid that best fits its band.", "The remaining notes are on the crystal's structure and ground state.", "Spin–orbit coupling narrows the gap in r²SCAN little, if at all. In our tests on such compounds of Pb, Bi or Po, that gap was typically 20 to 30% narrower than HSE06's, which may itself be too wide."]}, "run_times": {"this_property": ["r²SCAN DFPT Γ-point phonons, permittivity and Born charges with their ground state (20 atoms, 36 k-points, further k-points of its own for the field's response): 1.9 min on 16 vCPUs (Intel Xeon).", "r²SCAN single point with band energies, 3 runs (20 atoms, 20 k-points): from 5 s (bands at 25 k-points) to 23 s (bands at 99 k-points) on 16 vCPUs, summing to 49 s.", "r²SCAN single point with band energies, 2 runs (20 atoms, 20 k-points): 12 s (bands at 1 k-point) and 30 s (bands at 18 k-points) on 4 vCPUs (Intel Xeon).", "Together these used 46 vCPU-minutes."]}}